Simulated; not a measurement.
{"formula": "Ca3Ga2Al3", "space_group": "P6_3/mmc", "property": "relaxed structure and formation energy", "method": {"name": "r²SCAN", "program": "dft", "known_error": "On alloys and other crystals with few anions or none in our tests, it missed measured formation enthalpies by 0.05 eV per atom and volumes by 1.5% on average. Its competing phases and elements may have used any of our builds. Put on one zero, their energies agreed within 0.13 meV per atom in nine of ten, but about one magnetic run in fifty ended in another state."}, "notes": ["A learned potential took the relaxation's first steps, and DFT finished it. No distortion of lower symmetry was looked for, except any that an order of spins or orbitals brings, so the crystal may be unstable against one.", "The hull is built from a list of measured and predicted phases of these elements, in the same method. Most of those were relaxed by a learned potential and then loosely by DFT, which in a few left the potential's cell as it was.", "The states at the Fermi level are averaged over about 0.1 eV.", "A label such as Ca1 counts that element's sites, in the structure's order.", "The formation energy is relative to fcc Ca, α-Ga and fcc Al.", "Our list of phases has no other structure of this formula, so none was compared."], "structure": {"cell": {"a": 5.51, "c": 13.756}, "sites": [["Ca", "2a", 0, 0, 0], ["Ca", "4f", "1/3", "2/3", 0.1231], ["Ga", "4f", "1/3", "2/3", 0.5958], ["Al", "6h", 0.8365, 0.673, 0.25]], "relaxed_in": "r²SCAN", "before_relaxation": {"source": "a guess, made by putting other elements into another crystal's structure, and relaxing or resizing it with learned potentials", "space_group": "P6_3/mmc", "cell": {"a": 5.498, "c": 13.806}, "sites": [["Ca", "2a", 0, 0, 0], ["Ca", "4f", "1/3", "2/3", 0.1202], ["Ga", "4f", "1/3", "2/3", 0.5958], ["Al", "6h", 0.8364, 0.6728, 0.25]]}}, "values": {"formation_energy_eV_per_atom": -0.451, "energy_above_hull_meV_per_atom": 6, "cohesive_energy_eV_per_atom": 3.29, "band_gap_eV": 0.0, "states_at_fermi_level_per_eV_per_atom": 0.34, "unenhanced_sommerfeld_coefficient_mJ_per_K2_per_mol_of_atoms": 0.81, "density_g_per_cm3": 3.13, "volume_Å3_per_atom": 22.61, "magnetic_order": "none", "dimensions_of_bonding": 3, "is_polar": false, "nearest_neighbours_Å": {"Ga–Al": 2.67, "Ca–Ga": 3.01}, "neighbours": {"Ca1": "6 Ga at 3.44 Å, 6 Ca at 3.60 Å and 6 Al at 3.78 Å", "Ca2": "4 Ga (1 at 3.01 and 3 at 3.20 Å), 6 Al at 3.26 Å and 4 Ca (1 at 3.49 and 3 at 3.60 Å)", "Ga": "3 Al at 2.67 Å and 7 Ca (1 at 3.01, 3 at 3.20 and 3 at 3.44 Å)", "Al": "2 Ga at 2.67 Å, 4 Al (2 at 2.70 and 2 at 2.81 Å) and 6 Ca (4 at 3.26 and 2 at 3.78 Å) [icosahedron]"}, "lowest_mixture_of_other_formulas": [{"formula": "Ca3Ga3Al2", "space_group": "Cmcm", "share_of_atoms": 0.55, "formation_energy_eV_per_atom": -0.508, "structure_is_from": "Alexandria"}, {"formula": "CaAl2", "space_group": "Fd-3m", "share_of_atoms": 0.356, "formation_energy_eV_per_atom": -0.363, "structure_is_from": "the Materials Project"}, {"formula": "Ca8Ga7", "space_group": "P2_13", "share_of_atoms": 0.094, "formation_energy_eV_per_atom": -0.519, "structure_is_by_analogy": true}], "energy_above_that_mixture_meV_per_atom": 6}, "notes_on_the_results": {"notes": ["The relaxed crystal is itself among the listed phases, one built by analogy with a form of Ba₃Ga₂Al₃.", "No moments survive from a start with parallel spins."]}, "run_times": {"relaxation_and_ground_state": ["The learned potential PET-MAD, first guess at the structure, which DFT may not use (16 atoms): 14 s on 4 vCPUs (AMD EPYC).", "r²SCAN single point, 4 runs (16 atoms): from 10 s (147 k-points, light settings) to 19 s (324 k-points) on 4 vCPUs (AMD EPYC), summing to 62 s.", "r²SCAN relaxation, 2 runs (16 atoms, 4 steps): 8 s (147 k-points) and 14 s (324 k-points) on 16 vCPUs (AMD EPYC).", "r²SCAN single point with band energies (16 atoms, 147 k-points, bands at 71 k-points): 13 s on 16 vCPUs (AMD EPYC).", "Together these used 14 vCPU-minutes."]}}